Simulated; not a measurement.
{"formula": "Y2Co5Zn5", "space_group": "Pmmm", "property": "Bader charges", "method": {"name": "r²SCAN, with Bader's analysis of the density", "program": "our DFT code", "known_error": "In our tests on over 100 crystals, our DFT code's and VASP's mean charges of an element differed by 0.01 e in the median, and by about 0.3 e at most, in perchlorates, where our DFT code's match a calculation with all the electrons."}, "notes": ["Sites are numbered by element in the order of the structure's list, and are given only where an element's atoms differ by 0.05 e or more.", "A Bader charge is not an oxidation state: in a salt it's usually smaller, and in an alloy it also counts how the atoms share the space.", "Our own script averages the atoms' charges, and gives any maximum of the density on a bond between two like atoms of a non-metal or metalloid to those atoms.", "Electrons between the atoms, as in an electride, count as an atom's unless the density has a maximum there.", "The remaining notes are on the crystal's structure and ground state.", "r²SCAN puts the magnetic metals Cr, Fe and Co too low in energy beside many of their compounds, so one that has been made can seem unstable, most of all where that element is among its competing phases.", "r²SCAN can give a metal moments that are too large, or that the real one lacks, and can choose the wrong order."], "caution": "The crystal's structure or ground state is in some doubt; see the notes after the results.", "structure": {"cell": {"a": 4.103, "b": 4.946, "c": 8.875}, "sites": [["Y", "1a", 0, 0, 0], ["Y", "1g", 0, 0.5, 0.5], ["Co", "1d", 0.5, 0, 0.5], ["Co", "4v", 0.5, 0.2508, 0.2578], ["Zn", "1f", 0.5, 0.5, 0], ["Zn", "2q", 0, 0, 0.3289], ["Zn", "2r", 0, 0.5, 0.1783]], "relaxed_in": "r²SCAN", "starting_structure": "a calculated one from the Alexandria database"}, "values": {"mean_charges_e": {"Y": 1.69, "Co": -0.39, "Zn": -0.28}, "charges_of_unlike_sites_e": {"Co1": -0.31, "Co2": -0.41, "Zn1": -0.28, "Zn2": -0.26, "Zn3": -0.31}, "mean_basin_volumes_Å3": {"Y": 15.2, "Co": 15.3, "Zn": 14.6}}, "ground_state": {"method": "r²SCAN", "program": "our DFT code", "energy_above_hull_meV_per_atom": 74, "magnetic_order": "ferromagnetic", "kind_of_order_is_decided_in_this_method": false}, "notes_on_the_results": {"notes": ["The remaining notes are on the crystal's structure and ground state.", "The magnetic order is undecided, since the lowest states are too close to rank with confidence."]}, "run_times": {"this_property": ["Our DFT code, r²SCAN single point with Bader charges (12 atoms, 504 k-points, spin-polarised): 47 s on 16 vCPUs (AMD EPYC)."]}}